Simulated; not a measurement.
{"formula": "CdSnAs2", "space_group": "I-42d", "property": "point defect", "of": {"defect": "V on Sn's site"}, "method": {"name": "HSE06 supercell at one k-point, with the atoms relaxed from where r²SCAN+rVV10 left them after a search in PBEsol, and corrected for its size, with r²SCAN+rVV10's changes of energy in a larger supercell of 96 atoms", "program": "VASP 6.6.1, with our DFT code for the band gap and the permittivities, our DFT code for the step to the valence-band top and the gap's change on relaxing, and pydefect 0.10.1 for the correction", "known_error": "Twelve levels of V to Ni in five semiconductors, none an oxide or halide, lay 0.2 eV too near the valence band on average and up to 0.75; those tests had no larger supercell, no relaxation in the hybrid and no host whose gap r²SCAN closes. Any check of this hybrid's levels against measurement, here or in the notes, used r²SCAN's step from the supercell's highest filled level to the valence-band top. None was repeated with the hybrid's own step, which is used here. That step is calculated in our DFT code, and is taken to be the same in VASP."}, "notes": ["Where V has a partly filled d or f shell, its levels are less sure, since its starting structures and spins come from semilocal functionals, and a hybrid too can misplace such a shell.", "Only the nearest neighbours are listed, so longer bonds may be left out.", "The values leave out spin–orbit coupling."], "caution": "Some of these results are doubtful; see the notes after them.", "values": {"host_band_gap_eV": 0.29, "stable_charges": [0, -1], "transition_levels": [{"charges": "0/-1", "above_valence_band_eV": 0.03, "below_conduction_band_eV": 0.26}]}, "structure": {"cell": {"a": 6.116, "c": 11.964}, "sites": [["Cd", "4a", 0, 0, 0], ["Sn", "4b", 0, 0, 0.5], ["As", "8d", 0.2541, 0.25, 0.125]], "relaxed_in": "r²SCAN+rVV10", "starting_structure": "a calculated one from the Materials Project"}, "ground_state": {"method": "r²SCAN+rVV10", "program": "our DFT code", "energy_above_hull_meV_per_atom": 0, "magnetic_order": "none"}, "notes_on_the_results": {"notes": ["Charges from +1 to −3 were calculated, in a supercell of 48 atoms whose images lie 11.4 Å apart. There, at one mean-value k-point, away from Γ, VASP relaxed 27 defect structures with PBEsol, and then, with r²SCAN+rVV10, the best at each charge that the defect held. A relaxation stops, often at its first step in the second functional, once it is predicted to gain under 4 meV more in the first or 8 meV in the second, and that gain is counted. One that runs out of steps may have up to 50 meV left. The size correction (after Kumagai and Oba) uses a static permittivity of 15.5 to 17.0 by axis, from our DFT code's perturbation theory with r²SCAN. That functional gives this crystal next to no gap, so the permittivity is a rough one, from a coarse k-mesh that avoids the points of high symmetry.", "VASP then relaxed the perfect cell and seven of the defect's structures in HSE06, on the same lattice but without dispersion forces. The perfect cell's atoms moved by up to 0.01 Å, which gained 0.01 eV, and the defect's structures were given the same moves beforehand. The valence-band top is the perfect cell's highest level, moved by HSE06's own step from its k-point to the true top. The gap of 0.29 eV is HSE06's by our DFT code on r²SCAN's structure, plus the 0.02 eV by which relaxing widened it in the crystal's own cell. The step from the perfect cell's highest filled level to the valence-band top is 0.31 eV, by two HSE06 runs in our DFT code: the relaxed perfect supercell at its one k-point, and the crystal's own cell on a k-mesh, with its atoms given that part of the supercell's moves which keeps the crystal's symmetry. Having only one k-point shifts that level, usually downwards through the exact exchange, and counting the step from it cancels that error.", "With r²SCAN+rVV10, VASP also relaxed the states that are stable or nearly so in a larger supercell, of 96 atoms whose images lie 14.3 Å apart, and corrected them likewise. That changed their energies by +0.01 eV at +1, 0.00 eV at 0 and +0.03 eV at −1. HSE06 wasn't run in that cell, and its energies at those charges are given the same changes.", "As the Fermi level rises through the gap, the defect's charge goes from 0 to −1. (0/−1) lies 0.03 eV above the valence-band top and 0.26 eV below the conduction-band bottom. No positive state was found to be stable in the gap (though the crossing (+1/0) lies only 0.43 eV inside the valence band).", "Counting from the valence-band top, the study from r²SCAN+rVV10's energies, in HSE06's gap of 0.27 eV on r²SCAN's structure, has no level in the gap.", "At a charge of 0, with one unpaired electron and 77% of the atoms' spin on one V, it has 4 As at 2.42 Å, where Sn had 4 As at 2.61 Å. At a charge of −1, with two unpaired electrons and 88% of the atoms' spin on one V, it has 4 As at 2.47 Å, where Sn had 4 As at 2.61 Å.", "In HSE06 some of the charge is in a band at a charge of −3, so that state is left out.", "The defect's own relaxation in HSE06 gained 0.01 eV at +1, 0.01 eV at 0, 0.02 eV at −1 and 0.08 eV at −2.", "The remaining notes are on the crystal's structure and ground state.", "The ground state's bands, in r²SCAN+rVV10, touch or overlap only slightly, and that functional can close a real gap."]}, "run_times": {"this_property": ["Our DFT code, r²SCAN single point, 2 runs (8 atoms): 5 s (75 k-points) and 12 s (432 k-points) on 4 vCPUs (AMD EPYC).", "Our DFT code, r²SCAN single point with band energies, 2 runs (8 atoms, 200 k-points): 11 s (bands at 112 k-points) and 23 s (bands at 301 k-points) on 16 vCPUs (Intel Xeon).", "Our DFT code, r²SCAN single point with band energies, 3 runs (8 atoms): from 7 s (75 k-points, bands at 4 k-points) to 15 s (200 k-points, bands at 15 k-points) on 4 vCPUs (AMD EPYC), summing to 31 s.", "Our DFT code, HSE06 single point (8 atoms, 75 k-points): 20 s on 16 vCPUs (AMD EPYC).", "Our DFT code, HSE06 single point with band energies, 3 runs (8 atoms, 75 k-points, bands at 3 k-points): 41 to 86 s each on 16 vCPUs, summing to 3.5 min.", "Our DFT code, r²SCAN DFPT permittivity and Born charges with their ground state (8 atoms, 32 k-points): 4.8 min on 4 vCPUs (AMD EPYC).", "Our DFT code, r²SCAN DFPT Γ-point phonons with their ground state (8 atoms, 32 k-points): 13 min on 4 vCPUs (AMD EPYC).", "pydefect, finite-size charge corrections, 41 runs: 2 to 3 s each on 4 vCPUs (AMD EPYC), summing to 88 s.", "Our DFT code, HSE06 single point of the perfect supercell for the step to the valence-band top (48 atoms, 1 k-point): 30 s on 16 vCPUs (Intel Xeon).", "Our DFT code, HSE06 single point with band edges, on the relaxed atoms, for the step to the valence-band top (8 atoms, 125 k-points): 28 s on 16 vCPUs (Intel Xeon).", "Our DFT code, HSE06 single point with band edges for the step to the valence-band top (8 atoms, 125 k-points): 24 s on 16 vCPUs (Intel Xeon).", "Its runs, timed or not, include those on the perfect crystal, and the semilocal search for the defect's structures."]}}